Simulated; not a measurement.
{"formula": "Ca2NbPt3Ge4", "space_group": "P-4m2", "property": "optical response and colour of a metal", "method": {"name": "r²SCAN", "program": "dft", "known_error": "In our tests on 21 metals, its reflectance near 633 nm missed the measured one by 4 percentage points in the median, but by 19 to 28 in copper, TiN and AuAl₂, and in an earlier test by 38 in VN."}, "notes": ["The spectrum is that of independent particles, without local fields or spin–orbit coupling. The free electrons' damping isn't calculated, but taken as 0.1 eV. The transitions between bands are smeared by 0.1 eV, and their lifetimes, which would smooth peaks and dips, are left out.", "A reflectance is a flat surface's at normal incidence, and the colour is that of its mirror reflection in daylight. They and ε are means over polarisations. The film is free-standing and has that mean ε, and the sunlight is AM1.5G. The sphere is far smaller than the wavelength, and a value for a range is a mean over photon energy.", "The lowest plasmon is taken as the first energy at which ε₁ rises through zero with an ε₂ under 2, or under 5 if that zero is sharp. The strongest peak of energy loss can lie far higher. Over 8 eV ε₁ often grazes zero, so the plasmon can be many eV wide, and another zero could have counted. Its energy hasn't been tested against measurement."], "values": {"unscreened_plasma_energy_of_free_electrons_eV": 3.38, "least_unscreened_plasma_energy_over_polarisations_eV": 1.21, "polarisation_of_plasmon_and_onset": "across c", "lowest_plasmon_eV": 16.22, "interband_onset_eV": null, "reflectance_percent": {"450 nm": 50, "550 nm": 56, "633 nm": 53, "650 nm": 54}, "permittivity_at_633_nm": {"ε1": 1.6, "ε2": 20}, "interband_ε2": {"0.5 eV": 61, "0.75 eV": 38, "1 eV": 27, "1.25 eV": 23, "1.5 eV": 23, "2 eV": 20, "3 eV": 8.7, "5 eV": 8.2}, "colour_CIELAB": {"L*": 79, "a*": -3, "b*": 5, "C*": 6}, "sunlight_absorbed_by_an_opaque_piece_percent": 43, "daylight_through_a_10_nm_film_percent": 24, "width_of_hyperbolic_range_eV": 0.0, "absorption_of_a_small_sphere_in_water_um2_per_um3": {"400 to 700 nm": 20, "700 to 1350 nm": 5.6}, "mean_interband_ε2_from_800_to_2500_nm": 31}, "structure": {"cell": {"a": 4.176, "c": 10.976}, "sites": [["Ca", "2g", 0, 0.5, 0.2555], ["Nb", "1a", 0, 0, 0], ["Pt", "1b", 0.5, 0.5, 0], ["Pt", "2g", 0, 0.5, 0.627], ["Ge", "1c", 0.5, 0.5, 0.5], ["Ge", "1d", 0, 0, 0.5], ["Ge", "2g", 0, 0.5, 0.8563]], "relaxed_in": "r²SCAN", "starting_structure": "a calculated one from the Alexandria database"}, "ground_state": {"method": "r²SCAN", "program": "dft", "energy_above_hull_meV_per_atom": 57, "magnetic_order": "none"}, "notes_on_the_results": {"notes": ["The free electrons' plasma energy is 3.38 eV (4.1 across c and 1.2 along c). The plasmon is given for light polarised across c, where the crystal conducts best. That polarisation's ε₁ first rises through zero at 3.27 eV, but with an ε₂ of 6.6 that is too damped to count as a plasmon. The lowest zero that is sharp, or has little loss, is the plasmon at 16.22 eV.", "For light polarised across c, the ε₂ of the transitions between bands is already over 1 at 0.3 eV, the lowest energy that is looked at, so no onset is given. A clear window, in which it stays under 1 just above the plasmon, is looked for only where the plasmon lies under 5 eV.", "At 633 nm, by axis, ε is −2.1 + 15i across c and 8.8 + 30i along c. Depending on the polarisation, it reflects 52% across c and 56% along c, a contrast of 4 points.", "Between 0.5 and 5 eV, a small sphere of it in water absorbs with its most prominent peak at 3.20 eV, where its cross-section for each volume is 39 μm² per μm³ and ε is −0.72 + 6.8i for the polarisation that absorbs most. By 5 eV that cross-section has risen further, to 51. The sphere's plasmon needs ε₁ near −3.5 and a small ε₂.", "From 0.3 eV, the lowest energy that is looked at, to 2.11 eV, ε₁ is negative for one polarisation and positive for another, and that is the widest of several such stretches. But to count as hyperbolic it has to be larger in size than ε₂ in both, and no such range is 0.05 eV wide. Within that stretch it comes nearest at 0.30 eV, where ε is −117 + 159i across c and 39 + 61i along c."]}, "run_times": {"this_property": ["r²SCAN single point with independent-particle optics (10 atoms, 324 k-points, 162-point k-mesh for the optics, 159 bands, k·p interpolation between the k-points): 92 s on 4 vCPUs (AMD EPYC)."]}}